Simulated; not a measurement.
{"title": "Selective deposition: a molecule's loss from a full layer of triazole [1,2,4-triazole] on amorphous Si₃N₄ with 4.3 NH₂ and 4.3 NH per nm², by H₂ [hydrogen]", "notation": "A star marks what is bound to the surface. Where an atom or a bond is called the face's, it may be the layer's.", "scope": "Only a few sorts of loss were searched, and “the by-product” is whatever leaves the layer. What leaves may be another tautomer than the inhibitor's.", "series": [{"series": "Selective deposition: a molecule's loss from a layer of triazole [1,2,4-triazole] on each surface, by H₂ [hydrogen]", "what_changes": "the surface"}, {"series": "Selective deposition: a molecule's loss from a layer of each inhibitor on amorphous Si₃N₄ with 4.3 NH₂ and 4.3 NH per nm², by H₂ [hydrogen]", "what_changes": "the inhibitor"}, {"series": "Selective deposition: a molecule's loss from a layer of triazole [1,2,4-triazole] on amorphous Si₃N₄ with 4.3 NH₂ and 4.3 NH per nm², by each co-reactant", "what_changes": "the co-reactant"}], "method": {"slab": "The slab was cut from a glass that learned NEP potentials quenched from the melt, and that r²SCAN+rVV10 relaxed to zero stress. Its lower part is held, and the cut bonds there are capped with H. The learned PET-MAD-S 1.6 annealed both the glass and the slab's top, and r²SCAN+rVV10 then chose among several forms. It carries a layer of C₂H₂N₃ from triazole, held by N–Si bonds, in place of some of the face's NH₂ (triazole + NH₂* → C₂H₂N₃* + NH₃), with 4 in the cell, or 3.4 per nm². Learned potentials proposed that packing, and it's full by our own criterion. For each sort of loss up to three molecules were tried, from the half that the potential finds better held (or the nearest pairs, for a disulfide), and the easiest is given. A weaker one may go sooner, and the last ones later. For this record DFT relaxed all but the 39 held atoms of the slab's 121 (Si₃₁C₈H₂₈N₅₄), in a periodic cell of 10.73 by 10.87 Å at 87° (1.16 nm²) that is 27.5 Å high.", "dft": "Plane-wave PAW DFT, with a cutoff of 510 eV (around which the plane waves fade out), the Γ point alone, Gaussian smearing of 0.01 eV and a dipole correction. Each gas is one molecule in a box, at the same cutoff. Structures were converged on r²SCAN+rVV10's own forces, to 0.03 eV/Å unless a doubt says otherwise, by our optimiser, in which a learned potential only chooses the next point. Each energy is then a single point with a search for lower electronic states, magnetic ones included. The values in HSE06-D3(BJ), optB88-vdW, rev-vdW-DF2 and ωB97M-V are such single points on r²SCAN+rVV10's structures, and not those methods' own minima or saddles.", "search_for_poses": "The bound state is the lowest unreacted one that the searches for reactions met, so only places near the reacting sites were tried.", "search_for_reactions": "The sorts of reaction were chosen by rule, from the molecule's groups and the face's sites. Each was searched with the potential PET-MAD (PET-MAD-S 1.6, learned from r²SCAN without spin), with D3(BJ) added, from many docked starts at a few sites of each kind, by climbing from half-made bonds and by driving them. DFT followed the likeliest paths of the likeliest sorts, going by their tops and by how firmly their products are held. A product is its own path's, where one was joined, and a lower one may lie at another site. A saddle has a negative curvature in DFT, and was followed down on both sides. No barrier was searched for between the gas, the bound state and a path's own start. A lower path, or another reaction altogether, may exist.", "warnings": "The optimiser's points go through the program's interface for dynamics, which can warn of a trajectory's energy whenever the search jumps to an unrelated structure. A real change of electronic state at a given structure shows against its single point, and is then listed as a doubt.", "states": "All of these are r²SCAN+rVV10's, unless a key names another method. An atom's number is its place in the cell, and a bonded neighbour is any atom within about 1.3 times the sum of the covalent radii, which at a saddle can be a mere contact. An imaginary wavenumber is from DFT's curvature along a direction that the optimiser's model gave, so its size is a lower limit. A slab's gap and edges are those of the whole thin slab at its k-points, surface states and underside included, so they aren't the material's own. Where a molecule has no bound empty level, its LUMO is a state of its box. The dipole is the whole cell's, and is positive where its positive end is on top. Lists of vibrations hold the other atoms still, and so can give a smaller imaginary one. Positions are those of the molecule and the atoms that hold it, with the vacuum along +z."}, "known_errors": ["This method's transition states missed our check against measurements: r²SCAN+rVV10 put 18 of 19, mostly of small molecules on silicon and metals, lower against the gas than experiments do, and was off by 0.38 eV on average (76% of their mean size, or 3.7 decades in a rate at 250 °C), and rev-vdW-DF2 by 0.30 eV (59%). A second check judged r²SCAN+rVV10's mean errors by pass marks that we fixed beforehand. Its measurements are mostly of small molecules, and its desorptions mostly of weakly bound ones, near 200 K. The 55 free-energy barriers to desorption from metals were 22% off, mostly too high, which passes, but is no better than guessing one value for all (rev-vdW-DF2 was 30% off, mostly too low, and misses). Without Au and Ag r²SCAN+rVV10's error is 32%, which would miss. The 31 on bare oxides and graphite were 18% off, which passes (rev-vdW-DF2 was 29% off, and misses). The 20 prefactors of desorption were 1.5 decades off, mostly too high, which only just passes, but is no better than guessing one value for all. The 16 free-energy barriers to a first reaction on metals were 26% off, mostly too low, which misses (rev-vdW-DF2 was 26% off, mostly too low, and misses). The 14 free-energy barriers to a layer's decomposition on metals were 51% off, mostly too high, which misses, and is no better than guessing one value for all (rev-vdW-DF2 was 50% off, and misses). The worst was four times too high, in a perfect layer that left its fragments no free site, and 3 more layers gave no value. The 10 chances that a precursor reacts at a collision were 4.2 decades off, too high in 8, which misses, and is no better than guessing one value for all (rev-vdW-DF2 was 4.0 decades off, too high in 8, and misses). About half of those references are our estimates from the dose that saturates a face, whereas the calculation is for its best site. The 12 chances that H₂ or CH₄ reacts at a collision with a metal were 1.6 decades off, too high in 12, which passes (rev-vdW-DF2 was 1.0 decades off, too high in 10, and passes). The 43 full layers' densities were 27% off, which misses. On metals the outcome was right for 42 of 43 molecules that react on heating, and 18 of 27 that leave whole, which misses. Another 5 of its slowest cases hadn't ended. No rate was checked for a precursor of Mo, Ru or Hf, on a native oxide, or for any precursor on a layer.", "Outside the rates, energies are electronic ones, extrapolated to no smearing, with no zero-point, thermal or entropy terms and no spin–orbit coupling. They hold for this slab and coverage, and the slab's size wasn't varied for this case.", "The layer is one small, perfect patch, and its neighbours' rearranging adds noise to every energy. A molecule beside a gap, a step or an earlier loss may go much sooner. One that has made further bonds to the face or to its neighbours, which this layer leaves out, may go much later.", "These are calculated steps on ideal slabs, and no forecast of whether or where a film grows, even where the methods agree. A rule that we built on such steps called 22 of 50 published cases of selective deposition rightly (44%), where always saying “no selectivity” gets 25.", "The Si₃N₄ slab isn't in its lowest form. The values here count from the slab as it was prepared, unless they say otherwise."], "doubts": ["This is one patch of 1.2 nm² of one glass, whose sites differ from each other and from other patches'. Its top has tetrahedra that share an edge, which may be unusually reactive.", "Some of these results are doubtful; see the notes after them."], "binding": {"value": {"quantity": "adsorption energy, which is negative where it binds. With its sign turned it's the barrier to desorption, if none lies in the way of adsorption", "eV": {"r²SCAN+rVV10": -0.11, "HSE06-D3(BJ)": -0.13, "optB88-vdW": -0.14, "rev-vdW-DF2": -0.1, "ωB97M-V": -0.14}, "agreement": "The slab's 5 methods with dispersion agree on the sign, and span 0.04 eV, or 36% of r²SCAN+rVV10's value."}, "held_by": "no bond or hydrogen bond, going by distances", "shortest_distances_Å": {"its H to the face's Si": 3.0}, "states": {"the surface alone": {"bonded_neighbours_Å": {"Si69": "N72 1.73, N70 1.74, N50 1.74, N57 1.79, Si59 2.39", "N95": "C96 1.32, C94 1.36"}, "bader_charges_e": {"Si69": 3.18, "N95": -1.19}, "gap_eV": {"r²SCAN+rVV10": 4.05, "HSE06-D3(BJ)": 4.98}, "band_edges_from_the_vacuum_eV": {"r²SCAN+rVV10": {"highest_filled": -6.67, "lowest_empty": -2.61}, "HSE06-D3(BJ)": {"highest_filled": -7.31, "lowest_empty": -2.34}}, "dipole_e_Å": -0.9}, "the free molecule": {"bonded_neighbours_Å": {"H122": "H123 0.74", "H123": "H122 0.74"}, "bader_charges_e": {"H122": 0.0, "H123": 0.0}, "homo_lumo_gap_eV": {"r²SCAN+rVV10": 10.91, "HSE06-D3(BJ)": 11.49}}, "the bound molecule": {"bonded_neighbours_Å": {"Si69": "N72 1.73, N70 1.74, N50 1.74, N57 1.79, Si59 2.39", "N95": "C96 1.32, C94 1.36", "H122": "H123 0.75", "H123": "H122 0.75"}, "bader_charges_e": {"Si69": 3.18, "N95": -1.19, "H122": 0.02, "H123": -0.03, "sum over the atoms from the gas": 0.0}, "gap_eV": {"r²SCAN+rVV10": 4.06, "HSE06-D3(BJ)": 4.98}, "dipole_e_Å": -0.89}}, "vibrations": {"method": "r²SCAN+rVV10, harmonic, with imaginary wavenumbers written as negative", "moving_atoms": "H2", "zero_point_energy_less_the_reactants_eV": 0.08, "wavenumbers_per_cm": [4341, 411, 354, 248, 206, 117]}, "positions_Å": "N50 11.70 9.69 11.61; N57 13.76 8.00 12.15; Si59 10.65 8.58 12.43; Si69 12.87 9.37 12.86; N70 13.67 10.84 13.30; N72 11.58 8.81 13.87; C94 11.62 5.72 15.84; N95 12.93 6.06 15.75; C96 13.26 5.62 14.56; H122 14.19 8.47 15.70; H123 14.22 9.20 15.53"}, "reactions": [{"sort": "the group's replacement by the co-reactant", "equation": "C₂H₂N₃* + H₂ → triazole + H*", "outcome": "DFT joined no sound path from the reactants to the product. A further search near the proposed top found a saddle.", "values": [{"quantity": "barrier, from the bound molecule to the highest saddle", "eV": {"r²SCAN+rVV10": 3.15, "HSE06-D3(BJ)": 3.2, "optB88-vdW": 2.94, "rev-vdW-DF2": 2.88, "ωB97M-V": 3.35}, "agreement": "The slab's 5 methods with dispersion span 0.47 eV, or 15% of r²SCAN+rVV10's value."}, {"quantity": "energy of the highest saddle, from the reactants apart", "eV": {"r²SCAN+rVV10": 3.04, "HSE06-D3(BJ)": 3.08, "optB88-vdW": 2.8, "rev-vdW-DF2": 2.78, "ωB97M-V": 3.21}, "agreement": "The slab's 5 methods with dispersion agree on the sign, and span 0.43 eV, or 14% of r²SCAN+rVV10's value."}, {"quantity": "reaction energy with the by-product in the gas, from the reactants apart", "eV": {"r²SCAN+rVV10": 0.89, "HSE06-D3(BJ)": 0.88, "optB88-vdW": 0.95, "rev-vdW-DF2": 0.81, "ωB97M-V": 0.93}, "agreement": "The slab's 5 methods with dispersion agree on the sign, and span 0.14 eV, or 16% of r²SCAN+rVV10's value."}], "states": [{"state": "the saddle", "lengths_Å": {"H123–N104": 2.39, "H122–Si64": 2.68, "H122–H123": 0.75, "N104–Si64": 3.74}, "imaginary_wavenumber_per_cm": 133, "bonded_neighbours_Å": {"Si64": "N43 1.62, N65 1.64, N55 1.65", "N104": "C103 1.34, N105 1.37", "H122": "H123 0.75", "H123": "H122 0.75"}, "bader_charges_e": {"Si64": 3.08, "N104": -0.85, "H122": -0.01, "H123": 0.0}, "gap_eV": {"r²SCAN+rVV10": 2.48, "HSE06-D3(BJ)": 3.29}, "dipole_e_Å": -1.45}, {"state": "the surface after the step", "is": "a minimum", "lengths_Å": {"H122–Si64": 1.48}, "bonded_neighbours_Å": {"Si64": "H122 1.48, N65 1.69, N43 1.69, N55 1.73", "H122": "Si64 1.48"}, "bader_charges_e": {"Si64": 3.14, "H122": -0.72}, "gap_eV": {"r²SCAN+rVV10": 4.03, "HSE06-D3(BJ)": 4.95}, "band_edges_from_the_vacuum_eV": {"r²SCAN+rVV10": {"highest_filled": -6.52, "lowest_empty": -2.48}, "HSE06-D3(BJ)": {"highest_filled": -7.16, "lowest_empty": -2.2}}, "dipole_e_Å": -0.78}], "vibrations_at_its_top": {"method": "r²SCAN+rVV10, harmonic, with imaginary wavenumbers written as negative", "moving_atoms": "C2H6N3Si", "zero_point_energy_less_the_reactants_eV": -0.03, "wavenumbers_per_cm": [4255, 3210, 3203, 2416, 1783, 1500, 1381, 1336, 1309, 1304, 1274, 1202, 1187, 1129, 1061, 1031, 1014, 972, 891, 879, 749, 719, 700, 694, 528, 406, 317, 292, 206, 169, 144, 101, 73, 48, 41, -146]}, "positions_Å": {"the saddle": "N43 7.09 7.56 11.01; N55 8.98 8.87 12.37; Si64 8.09 7.48 12.28; N65 8.73 5.99 12.52; C101 7.94 9.32 16.37; N102 7.06 8.61 17.08; C103 6.02 8.52 16.24; N104 6.24 9.13 15.07; N105 7.50 9.66 15.15; H106 8.91 9.61 16.73; H107 5.09 8.03 16.47; H122 8.07 6.85 14.89; H123 7.35 7.04 14.83", "the surface after the step": "N43 7.04 7.59 11.07; N55 8.94 8.86 12.36; Si64 7.88 7.52 12.54; N65 8.70 6.04 12.53; H122 7.04 7.58 13.76"}}], "rates": {"about": "Rates are by transition-state theory, from each named method's energies on r²SCAN+rVV10's structures, with a value for each temperature. The spread is the range of the methods' logarithms. rev-vdW-DF2 and optB88-vdW are close kin, so their agreement shows little. Gases are ideal, with their translation, rigid rotation, symmetry number and spin. Calculated vibrations are r²SCAN+rVV10's harmonic ones, of the whole molecule and of the surface's light atoms that it engages. A small imaginary one counts as real, and any under 50 cm⁻¹ is raised to that. Every site is taken to cover 0.2 nm², to match the calculated one, to ignore its neighbours and to trap each molecule that strikes it while it's empty. Desorption follows from that by detailed balance. “At once” marks a constant over kT/h, about 10¹³ s⁻¹, where this theory fails and no spread is given. A reaction's rate is how fast an unreacted site is converted for good, if that were its only reaction. A layer's group that leaves as a molecule counts as lost only once it's in the gas. The rate includes the wait for a molecule, so it can't exceed the collisions, and methods that all reach that limit may still differ on the barrier. Tunnelling, other conformers and a weakly bound molecule's free gliding are left out, so the spread isn't the whole error. These are single steps on an ideal face, and not rates of growth.", "celsius": [150, 250, 350, 450], "gas_pressure_Pa": 10, "log10_collisions_with_a_site_per_second": [5.3, 5.2, 5.2, 5.1], "the_whole_molecule": {"vibrations": "calculated", "entropy_of_adsorption_J_per_mol_K_at_250_C_and_1_bar": -88, "desorption": {"log10_rate_constant_per_second": {"r²SCAN+rVV10": ["at once", "at once", "at once", "at once"], "rev-vdW-DF2": ["at once", "at once", "at once", "at once"], "optB88-vdW": ["at once", "at once", "at once", "at once"], "HSE06-D3(BJ)": ["at once", "at once", "at once", "at once"], "ωB97M-V": ["at once", "at once", "at once", "at once"]}}, "log10_share_of_sites_taken_if_it_did_not_react": {"r²SCAN+rVV10": [-8.1, -8.2, -8.3, -8.3], "rev-vdW-DF2": [-8.2, -8.3, -8.3, -8.3], "optB88-vdW": [-7.8, -8.0, -8.1, -8.1], "HSE06-D3(BJ)": [-7.9, -8.1, -8.1, -8.2], "ωB97M-V": [-7.8, -7.9, -8.0, -8.1], "spread": [0.4, 0.4, 0.3, 0.2]}}, "reactions": [{"equation": "C₂H₂N₃* + H₂ → triazole + H*", "vibrations": "calculated", "over_its_transition_state_from_the_bound_molecule": {"log10_prefactor_per_second_at_250_C": 13.0, "arrhenius_activation_energy_eV_at_250_C": {"r²SCAN+rVV10": 3.04, "rev-vdW-DF2": 2.77, "optB88-vdW": 2.83, "HSE06-D3(BJ)": 3.1, "ωB97M-V": 3.24}, "log10_rate_constant_per_second": {"r²SCAN+rVV10": [-23.2, -16.2, -11.6, -8.2], "rev-vdW-DF2": [-20.0, -13.7, -9.4, -6.3], "optB88-vdW": [-20.7, -14.2, -9.9, -6.7], "HSE06-D3(BJ)": [-23.9, -16.8, -12.0, -8.6], "ωB97M-V": [-25.6, -18.2, -13.2, -9.6], "spread": [5.6, 4.5, 3.8, 3.3]}}, "log10_chance_that_a_colliding_molecule_reacts_before_it_leaves": {"r²SCAN+rVV10": [-36.5, -29.7, -25.0, -21.6], "rev-vdW-DF2": [-33.5, -27.2, -22.9, -19.8], "optB88-vdW": [-33.8, -27.4, -23.1, -19.9], "HSE06-D3(BJ)": [-37.0, -30.1, -25.3, -21.9], "ωB97M-V": [-38.6, -31.4, -26.4, -22.8], "spread": [5.1, 4.2, 3.5, 3.0]}, "log10_rate_per_site_per_second": {"r²SCAN+rVV10": [-31.3, -24.5, -19.8, -16.4], "rev-vdW-DF2": [-28.2, -22.0, -17.7, -14.6], "optB88-vdW": [-28.5, -22.2, -17.9, -14.8], "HSE06-D3(BJ)": [-31.8, -24.9, -20.2, -16.7], "ωB97M-V": [-33.4, -26.1, -21.2, -17.7], "spread": [5.2, 4.1, 3.5, 3.1]}}]}, "notes_on_the_results": {"doubts": ["The layer is crowded, in that its weakest molecule gains 0.5 eV less than a lone one in r²SCAN+rVV10. Any one molecule's loss can relieve that, so a fast loss may only thin the layer."]}, "run_times": ["r²SCAN+rVV10 relaxation, with the learned potential PET-MAD choosing the steps, 5 runs (115 to 123 atoms): 56 to 110 s each on 16 vCPUs (Intel Xeon).", "r²SCAN+rVV10 single point, with a search for lower electronic states, 6 runs (115 to 123 atoms): 45 to 134 s each on 16 vCPUs (AMD EPYC, Intel Xeon).", "r²SCAN+rVV10 relaxation of a molecule in the DFT code, with the learned potential PET-MAD choosing the steps, 2 runs (2 to 8 atoms): 15 to 46 s each on 8 vCPUs (AMD EPYC, Intel Xeon).", "r²SCAN+rVV10 single point of a molecule in the DFT code, with a search for lower electronic states, 2 runs (2 to 8 atoms): 15 to 38 s each on 8 vCPUs (AMD EPYC, Intel Xeon).", "search for the step's paths with the learned potential PET-MAD and D3(BJ) (123 atoms): 4,320 s on 32 vCPUs (AMD EPYC).", "r²SCAN+rVV10 search for saddles and their ends in the DFT code, with the learned potential PET-MAD choosing the steps (123 atoms): 3,528 s on 16 vCPUs (Intel Xeon).", "search for the lowest product with the learned potential PET-MAD and D3(BJ) (123 atoms): 414 s on 32 vCPUs (Intel Xeon).", "r²SCAN+rVV10 search near a path's top in the DFT code, with the learned potential PET-MAD choosing the steps (123 atoms): 560 s on 16 vCPUs (AMD EPYC).", "rev-vdW-DF2 single point, with a search for lower electronic states, 4 runs (115 to 123 atoms): 29 to 135 s each on 16 vCPUs (AMD EPYC, Intel Xeon).", "optB88-vdW single point, with a search for lower electronic states, 4 runs (115 to 123 atoms): 33 to 126 s each on 16 vCPUs (AMD EPYC, Intel Xeon).", "HSE06-D3(BJ) single point, with a search for lower electronic states, 4 runs (115 to 123 atoms): 172 to 307 s each on 16 vCPUs (AMD EPYC, Intel Xeon).", "ωB97M-V single point, with a search for lower electronic states, 4 runs (115 to 123 atoms): 504 to 936 s each on 16 vCPUs (AMD EPYC, Intel Xeon).", "anneals by molecular dynamics, and relaxations with a learned potential, and not DFT (115 atoms): 56 s on one shared H100.", "rev-vdW-DF2 single point of a molecule in the DFT code, with a search for lower electronic states, 2 runs (2 to 8 atoms): 9 to 28 s each on 8 vCPUs (AMD EPYC).", "optB88-vdW single point of a molecule in the DFT code, with a search for lower electronic states, 2 runs (2 to 8 atoms): 10 to 33 s each on 8 vCPUs (AMD EPYC, Intel Xeon).", "HSE06-D3(BJ) single point of a molecule in the DFT code, with a search for lower electronic states, 2 runs (2 to 8 atoms): 16 to 36 s each on 8 vCPUs (Intel Xeon).", "ωB97M-V single point of a molecule in the DFT code, with a search for lower electronic states, 2 runs (2 to 8 atoms): 22 to 96 s each on 8 vCPUs (AMD EPYC, Intel Xeon).", "r²SCAN+rVV10 force constants by finite differences in the DFT code, 5 runs (115 to 123 atoms): 117 to 987 s each on 16 vCPUs (AMD EPYC, Intel Xeon).", "r²SCAN+rVV10 force constants by finite differences in the DFT code, 2 runs (2 to 8 atoms): 29 to 205 s each on 8 vCPUs (AMD EPYC)."]}